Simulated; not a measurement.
{"formula": "Gd2TiO5", "space_group": "Pnma", "property": "Bader charges", "method": {"name": "r²SCAN, with Bader's analysis of the density", "program": "our DFT code", "known_error": "In our tests on over 100 crystals, our DFT code's and VASP's mean charges of an element differed by 0.01 e in the median, and by about 0.3 e at most, in perchlorates, where our DFT code's match a calculation with all the electrons."}, "notes": ["Sites are numbered by element in the order of the structure's list, and are given only where an element's atoms differ by 0.05 e or more.", "A Bader charge is not an oxidation state: in a salt it's usually smaller, and in an alloy it also counts how the atoms share the space.", "Our own script averages the atoms' charges, and gives any maximum of the density on a bond between two like atoms of a non-metal or metalloid to those atoms.", "The remaining notes are on the crystal's structure and ground state.", "In a wide-gap oxide of Ti, V, Nb, Ta, Mo or W, the gap in r²SCAN is typically 0 to 15% below the measured edge of absorption, by our tests.", "r²SCAN can choose the wrong magnetic order, or give one to a crystal that really has none."], "caution": "The crystal's structure or ground state is in some doubt; see the notes after the results.", "values": {"mean_charges_e": {"Gd": 2.18, "Ti": 2.27, "O": -1.33}, "charges_of_unlike_sites_e": {"O1": -1.26, "O2": -1.32, "O3": -1.32, "O4": -1.31, "O5": -1.42}, "mean_basin_volumes_Å3": {"Gd": 14.5, "Ti": 7.7, "O": 14.9}}, "structure": {"cell": {"a": 10.485, "b": 3.744, "c": 11.337}, "sites": [["Gd", "4c", 0.1118, 0.25, 0.2222], ["Gd", "4c", 0.1368, 0.25, 0.5562], ["Ti", "4c", 0.1769, 0.25, 0.8792], ["O", "4c", 0.0121, 0.25, 0.8448], ["O", "4c", 0.224, 0.25, 0.0405], ["O", "4c", 0.26, 0.25, 0.73], ["O", "4c", 0.2653, 0.25, 0.3819], ["O", "4c", 0.4932, 0.25, 0.1046]], "relaxed_in": "r²SCAN", "starting_structure": "a calculated one from the Materials Project"}, "ground_state": {"method": "r²SCAN", "program": "our DFT code", "energy_above_hull_meV_per_atom": 0, "magnetic_order": "antiferromagnetic", "kind_of_order_is_decided_in_this_method": false}, "notes_on_the_results": {"notes": ["The remaining notes are on the crystal's structure and ground state.", "Learned potentials relaxed some other structures of this formula and put them higher, and DFT didn't calculate them, so one may still be lower.", "The magnetic order is undecided, since the lowest states are too close to rank with confidence.", "The gap depends on the order: in r²SCAN and on the same k-points, another state, with a net moment of 3.5 μB per formula unit, has a gap that is 0.05 eV narrower."]}, "run_times": {"this_property": ["Our DFT code, r²SCAN single point with Bader charges (32 atoms, 90 k-points, spin-polarised): 99 s on 16 vCPUs (AMD EPYC)."]}}